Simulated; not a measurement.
{"formula": "BeTe", "space_group": "R-3m", "property": "effective masses", "method": {"name": "r²SCAN+rVV10 without spin–orbit coupling or phonons, as the bare bands' conductivity masses, averaged over each edge's carriers at 300 K", "program": "The DFT code and BoltzTraP2 26.3.1", "known_error": "In our tests against HSE06 with spin–orbit coupling, r²SCAN's mean masses were 8% off for the electrons of 12 semiconductors and 13% off for the holes of nine, which were mostly too light."}, "notes": ["A carrier's mass is the harmonic mean over directions.", "The distance to the next band is the least at one k-point, among the states within 0.1 eV of the edge.", "Spin–orbit coupling on its heavy atoms can change the masses markedly.", "Spin–orbit coupling splits a degenerate valence top, and can make the holes' density-of-states mass lighter.", "Coordinates of k are in the reciprocal axes of the conventional cell.", "The remaining notes are on the crystal's structure and ground state.", "The gap in r²SCAN+rVV10 is typically 20 to 30% too narrow, by our tests.", "With spin–orbit coupling a gap in r²SCAN+rVV10 is usually too narrow, so it needn't be nearer the real one than the gap without."], "structure": {"cell": {"a": 3.949, "c": 22.663}, "sites": [["Be", "6c", 0, 0, 0.2024], ["Te", "6c", 0, 0, 0.0913]], "relaxed_in": "r²SCAN+rVV10", "starting_structure": "a calculated one from the Alexandria database"}, "values": {"electron_mass_mₑ": 0.38, "electron_masses_by_direction_mₑ": {"in the ab plane": 0.26, "along c": 16}, "electron_density_of_states_mass_mₑ": 2.4, "effective_density_of_conduction_states_at_300_K_per_cm3": 9.6e+19, "conduction_bottom_at": "zone-boundary point k = (0, 0.5, 1)", "distance_to_the_next_conduction_band_eV": 0.51, "hole_mass_mₑ": 0.63, "hole_masses_by_direction_mₑ": {"in the ab plane": 0.44, "along c": 4.9}, "hole_density_of_states_mass_mₑ": 1.5, "effective_density_of_valence_states_at_300_K_per_cm3": 4.4e+19, "valence_top_at": "zone-boundary point k = (0, 0, 1.5)", "distance_to_the_next_valence_band_eV": 0.0}, "ground_state": {"method": "r²SCAN+rVV10", "program": "dft", "energy_above_hull_meV_per_atom": 127, "magnetic_order": "none"}, "notes_on_the_results": {"notes": ["Two bands meet at the valence top, to within 5 meV.", "The remaining notes are on the crystal's structure and ground state.", "The crystal's relaxation began in space group P-3m1 with 12 atoms in the primitive cell, and ended within 0.03 Å of the higher symmetry of space group R-3m.", "The crystal lies 127 meV per atom above another structure of this formula, one from the Materials Project in space group F-43m."]}, "run_times": {"this_property": ["r²SCAN+rVV10 single point with band energies, 6 runs (4 atoms, 100 k-points): from 6 s (bands at 66 k-points) to 15 s (bands at 320 k-points) on 4 vCPUs (AMD EPYC), summing to 60 s.", "BoltzTraP2, band interpolation and Boltzmann transport (4 atoms, 3 bands, 751 irreducible k-points): 36 s on 4 vCPUs (Intel Xeon).", "Together these used 6.4 vCPU-minutes."]}}